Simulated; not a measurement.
{"formula": "YPd4Sn", "space_group": "Pbam", "property": "relaxed structure and formation energy", "method": {"name": "r²SCAN", "program": "dft", "known_error": "On alloys and other crystals with few anions or none in our tests, it missed measured formation enthalpies by 0.05 eV per atom and volumes by 1.5% on average. Its competing phases and elements may have used any of our builds. Put on one zero, their energies agreed within 0.13 meV per atom in nine of ten, but about one magnetic run in fifty ended in another state."}, "notes": ["A learned potential took the relaxation's first steps, and DFT finished it. No distortion of lower symmetry was looked for, except any that an order of spins or orbitals brings, so the crystal may be unstable against one.", "The values with spin–orbit coupling rest on a further run, with no atom moved. All the others leave it out.", "The hull is built from a list of measured and predicted phases of these elements, in the same method. Most of those were relaxed by a learned potential and then loosely by DFT, which in a few left the potential's cell as it was.", "In our tests the cohesive energies of 22 transition metals missed by 0.4 eV per atom on average, and a compound carries its elements' errors in proportion.", "The states at the Fermi level are averaged over about 0.1 eV.", "A label such as Pd1 counts that element's sites, in the structure's order.", "The formation energy is relative to hcp Y (ferromagnetic in r²SCAN, unlike the real metal; the moments lower that metal by about 40 meV per Y atom), fcc Pd (ferromagnetic in r²SCAN, unlike the real metal; the moments lower that metal by about 10 meV per Pd atom) and grey Sn.", "Our list of phases has no other structure of this formula, so none was compared.", "r²SCAN puts grey tin, the reference for Sn, about 0.1 eV per atom too far below white tin, the metal (against the real difference in Mehl et al., arXiv:2010.07168). So a metal's formation energy can be about 0.1 eV too high for each Sn atom, as our fit to measured intermetallics also finds, with a wide scatter. That changes its energy above the hull only where elemental Sn is a competing phase."], "structure": {"cell": {"a": 5.425, "b": 8.924, "c": 4.572}, "sites": [["Y", "2a", 0, 0, 0], ["Pd", "4g", 0.0376, 0.3344, 0], ["Pd", "4h", 0.1615, 0.7887, 0.5], ["Sn", "2d", 0, 0.5, 0.5]], "relaxed_in": "r²SCAN", "before_relaxation": {"source": "a calculated one from the Alexandria database", "space_group": "Pbam", "cell": {"a": 5.451, "b": 8.991, "c": 4.624}, "sites": [["Y", "2a", 0, 0, 0], ["Pd", "4g", 0.0386, 0.3345, 0], ["Pd", "4h", 0.1555, 0.7919, 0.5], ["Sn", "2d", 0, 0.5, 0.5]]}}, "values": {"formation_energy_eV_per_atom": -0.721, "energy_above_hull_meV_per_atom": 50, "cohesive_energy_eV_per_atom": 4.68, "band_gap_eV": 0.0, "states_at_fermi_level_per_eV_per_atom": 0.47, "unenhanced_sommerfeld_coefficient_mJ_per_K2_per_mol_of_atoms": 1.12, "density_g_per_cm3": 9.5, "volume_Å3_per_atom": 18.44, "magnetic_order": "none", "formation_energy_with_spin_orbit_eV_per_atom": -0.717, "band_gap_with_spin_orbit_eV": 0.0, "states_at_fermi_level_with_spin_orbit_per_eV_per_atom": 0.48, "dimensions_of_bonding": 3, "is_polar": false, "nearest_neighbours_Å": {"Pd–Sn": 2.63, "Y–Pd": 2.91}, "neighbours": {"Y": "10 Pd at 2.91 to 3.27 Å and 4 Sn at 3.55 Å", "Pd1": "2 Sn at 2.73 Å, 7 Pd at 2.76 to 3.10 Å and 3 Y (1 at 2.91, 1 at 2.99 and 1 at 3.27 Å)", "Pd2": "2 Sn at 2.63 and 2.72 Å, 6 Pd (2 at 2.76, 2 at 2.80 and 2 at 2.84 Å) and 2 Y at 3.09 Å", "Sn": "8 Pd (2 at 2.63, 2 at 2.72 and 4 at 2.73 Å) and 4 Y at 3.55 Å"}, "lowest_mixture_of_other_formulas": [{"formula": "YPd3", "space_group": "Pm-3m", "share_of_atoms": 0.444, "formation_energy_eV_per_atom": -0.883, "structure_is_from": "the Materials Project"}, {"formula": "Pd2Sn", "space_group": "Pnma", "share_of_atoms": 0.333, "formation_energy_eV_per_atom": -0.528, "structure_is_from": "the Materials Project"}, {"formula": "YPd2Sn", "space_group": "P6_3/mmc", "share_of_atoms": 0.222, "formation_energy_eV_per_atom": -0.913, "structure_is_by_analogy": true}], "energy_above_that_mixture_meV_per_atom": 50}, "notes_on_the_results": {"notes": ["The YPd₂Sn in the mixture lies 28 meV per atom below a measured form, which is in space group Fm-3m (COD 1523938).", "No lower state came from starting with parallel spins."]}, "run_times": {"relaxation_and_ground_state": ["The learned potential PET-MAD, first guess at the structure, which DFT may not use (12 atoms): 11 s on 4 vCPUs (Intel Xeon).", "r²SCAN single point, 5 runs (12 atoms): from 16 s (144 k-points, light settings) to 55 s (384 k-points) on 4 vCPUs (Intel Xeon), summing to 2.5 min.", "r²SCAN relaxation (12 atoms, 180 k-points, 6 steps): 10 s on 16 vCPUs (AMD EPYC).", "r²SCAN single point with band energies (12 atoms, 180 k-points, bands at 200 k-points): 10 s on 16 vCPUs (AMD EPYC).", "r²SCAN single point with density of states (12 atoms, 108 k-points, 864-point k-mesh for the density of states): 10 s on 16 vCPUs (AMD EPYC).", "r²SCAN+SOC single point with density of states (12 atoms, 108 k-points, 864-point k-mesh for the density of states): 35 s on 16 vCPUs (AMD EPYC).", "Together these used 28 vCPU-minutes."]}}